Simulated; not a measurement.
{"material": "amorphous Sb₄₀Ge₉Te₅₁", "family": "selector and phase-change alloys", "design": {"base": "Te", "second": "Ge", "second_percent": 9, "third": "Sb", "third_percent": 40, "fourth": null, "fourth_percent": 0}, "nominal_atomic_percent": {"Ge": 9.0, "Sb": 40.0, "Te": 51.0}, "method": "One cell of this glass, which learned potentials quenched from the melt and DFT then relaxed. One cell's values scatter about the glass's. The melts were cooled under a load, which was chosen to bring six trial glasses near their measured densities. So fast a quench leaves more disorder than a real glass has, and the composition may really crystallise or unmix. VASP then calculated the cells in r²SCAN+rVV10 at one k-point, without spin. A cell counts as relaxed if no force is over 0.15 eV/Å. A learned potential proposes how the ions follow a strain or a field, and directions in which it slides are pinned. That can leave one cell's modulus a fifth too high. The moduli are Voigt's averages, an upper bound. Neighbours are counted within 0.4 Å of the sum of their covalent radii but not across four-membered rings, and their means are over the atoms. The mean bond length averages each kind of bond's median. The formation energy is from the elements' crystals and molecules, whose runs had their own cutoff and k-meshes, with no correction. The electrons' responses are plain r²SCAN's. The spectrum is of independent electrons on a finer mesh, with the empty bands raised by HSE06's shift. Tauc's line is fitted where α is 100,000 to 400,000 per cm. The index is at 1550 nm, from that spectrum alone. The index leaves out the defects' absorption, below the Tauc gap or under 0.25 eV in r²SCAN. A nearly gapless cell's index can be a fifth from the others'.", "check_against_measurements": {"summary": "Against measurements on chalcogenide films and glasses, this method's mean error, and its root-mean-square error in a change, were: density 3% low and 4% (32 cases, and 1 with no value); Young's modulus 14% low and 20% (32 cases); index 7% high and 11% (18 cases); dielectric constant κ 4% high and 24% (8 cases, and 2 with no value); Tauc gap 22% low and 29% (27 cases). Over amorphous materials of all sorts, they were 1% high and 2% for 50 bond lengths, and 1% high and 13% for 53 coordination numbers. Between like materials the Tauc gap did no better than predicting no change. There were too few cases to judge dielectric constant κ. No formation energy or thermal conductivity was compared.", "properties": {"density": {"bar": "met", "least_change_taken_as_resolved": "10%"}, "Young's modulus": {"bar": "missed, with an error in a change of 20%, against a bar of 13% and 44% for predicting no change", "least_change_taken_as_resolved": "22%"}, "refractive index": {"bar": "missed, with an error in a change of 11%, against a bar of 3.5% and 22% for predicting no change", "least_change_taken_as_resolved": "13%"}, "mean bond length": {"bar": "missed, with an error in a change of 2.7% among films, against a bar of 2% and 22% for predicting no change", "least_change_taken_as_resolved": "4%"}, "mean coordination number": {"bar": "missed, with an error in a change of 13% (15% among films), against a bar of 10% and 69% for predicting no change", "least_change_taken_as_resolved": "17%"}}, "failed": {"Tauc gap, between like materials": "an error in a change of 29%, against a bar of 9% and 24% for predicting no change"}}, "atoms_in_the_cell": {"Ge": 9, "Sb": 40, "Te": 51}, "density_g_per_cm3": 5.717, "youngs_modulus_gpa": 18.513, "mean_coordination": 2.66, "mean_bond_length_angstrom": 2.847, "formation_energy_ev_per_atom": 0.028, "bulk_modulus_gpa": 15.891, "shear_modulus_gpa": 7.089, "failures": [], "structure_from_the_learned_potential": {"cubic_cell_side_angstrom": 14.93, "positions_angstrom": {"Ge": [[12.667, 13.91, 7.914], [10.658, 13.988, 12.257], [6.201, 2.249, 0.337], [13.616, 5.975, 7.69], [12.191, 9.182, 2.488], [0.809, 8.835, 1.778], [2.734, 7.342, 12.978], [8.501, 8.529, 3.859], [11.867, 1.359, 4.862]], "Sb": [[14.697, 9.957, 7.892], [1.682, 13.083, 0.395], [13.59, 1.369, 13.893], [4.285, 9.504, 1.213], [5.898, 5.038, 9.452], [3.084, 14.929, 3.288], [13.985, 13.75, 10.34], [5.077, 2.908, 5.089], [11.224, 9.284, 13.33], [14.905, 5.349, 2.282], [2.993, 14.398, 9.223], [10.902, 3.085, 6.684], [4.906, 12.354, 5.839], [9.262, 10.785, 0.757], [9.863, 2.731, 13.654], [8.952, 8.547, 9.757], [7.144, 12.371, 1.997], [13.704, 12.951, 3.963], [8.57, 1.588, 3.009], [2.32, 3.612, 8.237], [5.308, 11.769, 14.723], [1.675, 6.941, 5.596], [5.937, 8.369, 6.879], [2.995, 12.152, 12.481], [1.258, 3.175, 0.788], [3.195, 2.563, 12.661], [4.924, 10.76, 10.875], [13.141, 11.493, 13.603], [7.087, 4.945, 12.092], [11.623, 7.529, 6.728], [11.21, 5.547, 11.018], [12.06, 9.469, 8.955], [0.995, 11.307, 5.015], [11.386, 7.348, 0.642], [10.568, 3.495, 1.96], [6.673, 9.843, 13.021], [9.017, 13.033, 7.146], [6.069, 7.91, 9.707], [8.312, 12.008, 9.754], [7.954, 5.455, 5.323]], "Te": [[9.623, 6.148, 8.36], [5.824, 0.231, 4.202], [6.239, 13.543, 8.172], [3.716, 10.077, 7.13], [0.75, 1.144, 9.565], [3.64, 4.387, 14.855], [5.316, 7.469, 13.836], [3.109, 8.612, 10.611], [6.113, 2.175, 12.539], [0.088, 14.73, 2.139], [11.839, 11.742, 6.649], [11.417, 13.474, 14.715], [8.425, 8.073, 1.141], [14.003, 0.279, 5.994], [6.31, 10.03, 3.641], [11.456, 11.939, 10.836], [0.886, 11.475, 10.102], [2.002, 9.633, 14.29], [13.083, 2.488, 2.885], [2.324, 13.62, 6.211], [11.941, 4.621, 13.707], [4.445, 1.72, 8.171], [4.47, 14.426, 11.715], [8.352, 9.964, 6.933], [3.738, 0.152, 0.49], [0.663, 7.372, 8.747], [0.615, 14.496, 12.996], [10.494, 0.486, 8.3], [6.229, 4.754, 3.198], [14.873, 4.696, 5.781], [13.244, 4.039, 9.381], [9.143, 3.349, 10.895], [8.131, 14.076, 11.795], [3.947, 5.583, 6.713], [3.032, 11.628, 2.93], [12.069, 1.191, 11.468], [10.251, 10.68, 3.49], [2.476, 2.703, 3.947], [0.269, 3.62, 13.015], [8.187, 0.246, 0.518], [10.618, 5.258, 4.295], [2.507, 6.538, 2.805], [13.82, 8.576, 4.441], [10.267, 14.458, 3.935], [8.029, 4.364, 0.197], [9.016, 7.207, 12.354], [13.071, 8.095, 11.473], [3.304, 4.835, 10.728], [13.822, 11.018, 1.468], [8.103, 2.767, 6.455], [14.389, 7.117, 0.139]]}}, "structure_relaxed_by_dft": {"cubic_cell_side_angstrom": 15.176, "positions_angstrom": {"Ge": [[12.858, 13.882, 8.311], [10.911, 14.193, 12.351], [6.384, 2.279, 0.386], [13.808, 6.274, 7.657], [12.398, 9.409, 2.461], [0.797, 9.042, 1.739], [2.762, 7.503, 13.252], [8.604, 8.689, 3.844], [12.133, 1.214, 5.024]], "Sb": [[14.783, 10.534, 8.107], [1.732, 13.094, 0.777], [13.833, 1.671, 13.995], [4.458, 9.916, 1.127], [6.064, 5.035, 9.678], [3.249, 15.107, 3.498], [14.544, 14.192, 10.977], [5.212, 2.866, 5.181], [11.374, 9.422, 13.536], [0.022, 5.48, 2.211], [2.898, 14.659, 9.234], [11.104, 2.774, 6.99], [4.96, 12.379, 6.132], [9.391, 11.057, 0.824], [10.092, 2.834, 13.862], [8.981, 8.526, 9.93], [7.23, 12.574, 2.048], [13.885, 12.958, 4.192], [8.843, 1.578, 2.968], [2.407, 3.689, 8.329], [5.656, 12.088, 14.821], [1.8, 7.109, 5.603], [6.088, 8.403, 7.014], [3.12, 12.505, 12.719], [1.243, 3.294, 0.639], [3.334, 2.641, 12.76], [4.889, 10.836, 11.142], [13.332, 11.608, 13.765], [7.151, 4.971, 12.402], [11.683, 7.632, 6.639], [11.432, 5.762, 11.234], [12.046, 9.778, 8.598], [0.624, 11.003, 5.346], [11.633, 7.525, 0.628], [10.929, 3.47, 2.004], [6.735, 9.904, 13.171], [8.987, 13.377, 7.177], [6.179, 7.935, 9.855], [8.374, 12.235, 9.79], [8.179, 5.421, 5.387]], "Te": [[9.863, 6.257, 8.481], [6.003, 0.205, 4.373], [6.295, 13.814, 8.43], [3.836, 10.089, 7.319], [0.659, 1.191, 9.542], [3.736, 4.334, 15.071], [5.387, 7.536, 13.992], [2.939, 8.846, 10.923], [6.19, 2.162, 12.814], [0.172, 14.757, 2.482], [11.73, 11.979, 6.694], [11.669, 13.693, 14.814], [8.584, 8.347, 1.102], [14.169, 15.125, 6.184], [6.423, 10.282, 3.678], [11.781, 12.136, 11.026], [1.259, 12.056, 10.551], [2.078, 9.824, 14.584], [13.347, 2.514, 3.146], [2.291, 13.395, 6.333], [12.077, 4.824, 13.954], [4.473, 1.78, 8.234], [4.451, 14.753, 11.684], [8.275, 10.235, 7.091], [3.766, 15.101, 0.665], [0.489, 7.891, 8.645], [0.656, 14.934, 13.441], [10.607, 0.375, 8.539], [6.381, 4.774, 3.307], [15.151, 4.953, 5.804], [13.592, 4.419, 9.452], [9.254, 3.44, 11.178], [8.388, 14.362, 11.846], [3.966, 5.644, 6.8], [3.013, 11.624, 2.929], [12.262, 1.281, 11.622], [10.402, 10.826, 3.527], [2.649, 2.693, 3.988], [0.304, 3.861, 13.157], [8.381, 0.252, 0.503], [10.714, 5.413, 4.111], [2.542, 6.607, 2.798], [13.906, 8.66, 4.467], [10.499, 14.673, 3.935], [8.252, 4.367, 0.245], [9.124, 7.245, 12.499], [13.126, 8.272, 11.599], [3.409, 4.917, 10.813], [14.051, 11.202, 1.445], [8.319, 2.767, 6.523], [14.6, 7.269, 0.091]]}}, "run_times": ["melt and quench on a learned NEP in LAMMPS, and an anneal on PET-MAD-S 1.6, 6 runs (100 atoms): 884 to 2,025 s each on 4 vCPUs (AMD EPYC).", "r²SCAN+rVV10 relaxation in VASP, 6 runs (100 atoms): 728 to 1,449 s each on 16 vCPUs (AMD EPYC, Intel Xeon).", "r²SCAN response to a field in VASP (100 atoms): 1,533 s on 16 vCPUs (Intel Xeon).", "r²SCAN+rVV10 force constants in VASP (100 atoms): 684 s on 16 vCPUs (AMD EPYC).", "r²SCAN+rVV10 elastic constants in VASP, 6 runs (100 atoms): 938 to 1,364 s each on 16 vCPUs (AMD EPYC, Intel Xeon).", "HSE06 levels in VASP, 4 runs (100 atoms): 177 to 233 s each on 16 vCPUs (AMD EPYC, Intel Xeon).", "r²SCAN optical spectrum in VASP, 4 runs (100 atoms): 448 to 922 s each on 16 vCPUs (AMD EPYC).", "r²SCAN response to a field in VASP, with no result, 3 runs: 89 to 7,241 s each on 16 vCPUs (Intel Xeon)."]}